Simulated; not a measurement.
{"formula": "LaMgRh", "space_group": "Pnma", "property": "Bader charges", "method": {"name": "r²SCAN, with Bader's analysis of the density", "program": "our DFT code", "known_error": "In our tests on over 100 crystals, our DFT code's and VASP's mean charges of an element differed by 0.01 e in the median, and by about 0.3 e at most, in perchlorates, where our DFT code's match a calculation with all the electrons."}, "notes": ["Sites are numbered by element in the order of the structure's list, and are given only where an element's atoms differ by 0.05 e or more.", "A Bader charge is not an oxidation state: in a salt it's usually smaller, and in an alloy it also counts how the atoms share the space.", "Our own script averages the atoms' charges, and gives any maximum of the density on a bond between two like atoms of a non-metal or metalloid to those atoms.", "Electrons between the atoms, as in an electride, count as an atom's unless the density has a maximum there."], "structure": {"cell": {"a": 7.669, "b": 4.172, "c": 16.936}, "sites": [["La", "4c", 0.0485, 0.25, 0.2196], ["La", "4c", 0.167, 0.25, 0.4387], ["Mg", "4c", 0.1335, 0.25, 0.6479], ["Mg", "4c", 0.4946, 0.25, 0.5633], ["Rh", "4c", 0.2439, 0.25, 0.0616], ["Rh", "4c", 0.2552, 0.25, 0.8138]], "relaxed_in": "r²SCAN", "starting_structure": "a measured one from the Crystallography Open Database"}, "values": {"mean_charges_e": {"La": 1.23, "Mg": 1.35, "Rh": -2.58}, "charges_of_unlike_sites_e": {"Mg1": 1.32, "Mg2": 1.38, "Rh1": -2.92, "Rh2": -2.25}, "mean_basin_volumes_Å3": {"La": 23.6, "Mg": 8.0, "Rh": 36.1}}, "ground_state": {"method": "r²SCAN", "program": "our DFT code", "energy_above_hull_meV_per_atom": 0, "magnetic_order": "none"}, "run_times": {"this_property": ["Our DFT code, r²SCAN single point with Bader charges (24 atoms, 180 k-points): 40 s on 16 vCPUs (AMD EPYC)."]}}